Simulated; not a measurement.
{"formula": "Ba6RhP2Cl3", "space_group": "C2/m", "property": "band gap", "method": {"name": "HSE06, without phonons or spin–orbit coupling, but for the values that name the coupling", "program": "dft", "known_error": "In our tests on 13 compounds of Ru, Rh or Os without moments, to which it gave under 2.3 eV, HSE06's gap was always wider than the measured one, by 0.35 eV on average."}, "notes": ["HSE06's band edges were sought on its k-mesh, at points where the ground state's bands lie at or near their edges, and where its own levels pointed to a narrower gap. So a place that symmetry doesn't fix is usually taken from those bands, and is only rough.", "Coordinates of k are in the reciprocal axes of the conventional cell."], "values": {"band_gap_eV": 2.01, "gap_type": "indirect, but nearly direct", "valence_top_at": "near k = (0.55, 0.21, 0.09)", "conduction_bottom_at": "near k = (0.44, 0, −0.64)", "least_direct_gap_eV": 2.03, "least_direct_gap_at": "zone-boundary point k = (0, 1, 0.5)", "band_gap_with_spin_orbit_eV": 2.0}, "structure": {"cell": {"a": 7.916, "b": 13.711, "c": 7.948, "beta": 109.4}, "sites": [["Ba", "4i", 0.2504, 0, 0.7789], ["Ba", "8j", 0.2364, 0.1623, 0.2223], ["Rh", "2a", 0, 0, 0], ["P", "4g", 0, 0.3333, 0], ["Cl", "2d", 0, 0.5, 0.5], ["Cl", "4h", 0, 0.1678, 0.5]], "relaxed_in": "r²SCAN+rVV10", "starting_structure": "a calculated one from the Alexandria database"}, "ground_state": {"method": "r²SCAN+rVV10", "program": "dft", "energy_above_hull_meV_per_atom": 0, "band_gap_eV": 1.78, "magnetic_order": "none"}, "notes_on_the_results": {"notes": ["At their nearest, the two edges' k-points lie 0.23 Å⁻¹ apart.", "The gap with spin–orbit coupling is HSE06's, less the 0.01 eV that the coupling takes from the gap in r²SCAN on this structure."]}, "run_times": {"this_property": ["HSE06 single point with band energies (12 atoms, 3×3×3 k-mesh, bands at 10 k-points): 31 s on 16 vCPUs (Intel Xeon).", "r²SCAN single point, 2 runs (12 atoms): 19 s (3×3×3 k-mesh) and 38 s (96 k-points) on 4 vCPUs (Intel Xeon).", "r²SCAN single point with band energies, 2 runs (12 atoms, 3×3×3 k-mesh): 21 s (bands at 80 k-points) and 23 s (bands at 67 k-points) on 16 vCPUs (Intel Xeon).", "r²SCAN+SOC single point with band energies (12 atoms, 3×3×3 k-mesh, with a search for the band edges over many further k-points): 33 s on 16 vCPUs (Intel Xeon).", "Together these used 33 vCPU-minutes.", "Of these, the runs added for a study of the band edges with spin–orbit coupling (methods run: r²SCAN, r²SCAN+SOC) used 24 vCPU-minutes.", "A calculation may also rest on runs that weren't added for it."]}}